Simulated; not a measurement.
{"formula": "Sr6CaSn(BO3)6", "space_group": "R-3", "property": "relaxed structure and formation energy", "method": {"name": "r²SCAN", "program": "dft", "known_error": "On oxides and halides in our tests, it missed measured formation enthalpies by 0.07 eV per atom and volumes by 1% on average. Its competing phases and elements may have used any of our builds. Put on one zero, their energies agreed within 0.13 meV per atom in nine of ten, but about one magnetic run in fifty ended in another state."}, "notes": ["A learned potential took the relaxation's first steps, and DFT finished it. No distortion of lower symmetry was looked for, except any that an order of spins or orbitals brings, so the crystal may be unstable against one.", "The values with spin–orbit coupling rest on a further run, with no atom moved. All the others leave it out.", "The hull is built from a list of measured and predicted phases of these elements, in the same method. Most of those were relaxed by a learned potential and then loosely by DFT, which in a few left the potential's cell as it was.", "A label such as O1 counts that element's sites, in the structure's order.", "Our list of phases has no other structure of this formula, so none was compared.", "The gap in r²SCAN is typically 20 to 30% too narrow, by our tests."], "structure": {"cell": {"a": 12.309, "c": 9.203}, "sites": [["Sr", "18f", 0.034, 0.466, 0.3078], ["Ca", "3a", 0, 0, 0], ["Sn", "3b", 0, 0, 0.5], ["B", "18f", 0.0575, 0.1929, 0.2402], ["O", "18f", 0.0091, 0.2636, 0.188], ["O", "18f", 0.031, 0.8675, 0.1598], ["O", "18f", 0.0362, 0.1587, 0.388]], "relaxed_in": "r²SCAN", "before_relaxation": {"source": "a calculated one from the Materials Cloud three-dimensional crystals database, as copied in the data set Massive Atomic Diversity", "space_group": "R-3", "cell": {"a": 12.224, "c": 9.164}, "sites": [["Sr", "18f", 0.0333, 0.4652, 0.3067], ["Ca", "3a", 0, 0, 0], ["Sn", "3b", 0, 0, 0.5], ["B", "18f", 0.0573, 0.1927, 0.2394], ["O", "18f", 0.0101, 0.265, 0.185], ["O", "18f", 0.0287, 0.8667, 0.1602], ["O", "18f", 0.0354, 0.1604, 0.3887]]}}, "values": {"formation_energy_eV_per_atom": -2.964, "energy_above_hull_meV_per_atom": 0, "cohesive_energy_eV_per_atom": 6.23, "band_gap_eV": 4.75, "gap_is_direct": false, "least_direct_gap_eV": 4.82, "density_g_per_cm3": 4.28, "volume_Å3_per_atom": 12.58, "magnetic_order": "none", "formation_energy_with_spin_orbit_eV_per_atom": -2.964, "band_gap_with_spin_orbit_eV": 4.75, "least_direct_gap_with_spin_orbit_eV": 4.82, "dimensions_of_bonding": 3, "is_polar": false, "nearest_neighbours_Å": {"B–O": 1.36, "Sn–O": 2.05, "Ca–O": 2.36, "Sr–O": 2.5}, "neighbours": {"Sr": "9 O at 2.50 to 3.03 Å [1 more O at 3.54 Å]", "Ca": "6 O at 2.36 Å [CaO₆ octahedron, angles 85 to 95°]", "Sn": "6 O at 2.05 Å [SnO₆ octahedron, angles 83 to 97°]", "B": "3 O (1 at 1.36, 1 at 1.37 and 1 at 1.41 Å)", "O1": "1 B at 1.36 Å and 4 Sr (1 at 2.53, 1 at 2.60 and 2 at 2.83 Å)", "O2": "1 B at 1.37 Å, 1 Ca at 2.36 Å and 2 Sr at 2.50 and 2.62 Å", "O3": "1 B at 1.41 Å, 1 Sn at 2.05 Å (B–O–Sn 134°) and 3 Sr (1 at 2.64, 1 at 2.77 and 1 at 3.03 Å)"}, "shortest_distances_of_other_pairs_Å": {"Sr–B": 2.93, "Sr–Sn": 3.5, "Sr–Sr": 3.82, "Sr–Ca": 3.97}, "lowest_mixture_of_other_formulas": [{"formula": "Sr7Sn(BO3)6", "space_group": "R-3", "share_of_atoms": 0.833, "formation_energy_eV_per_atom": -2.954, "structure_is_by_analogy": true}, {"formula": "Ca3(BO3)2", "space_group": "R-3c", "share_of_atoms": 0.115, "formation_energy_eV_per_atom": -3.146, "structure_is_from": "the Materials Project"}, {"formula": "SrSn(BO3)2", "space_group": "R-3", "share_of_atoms": 0.052, "formation_energy_eV_per_atom": -2.624, "structure_is_from": "the Materials Project"}], "energy_above_that_mixture_meV_per_atom": -5}, "notes_on_the_results": {"notes": ["Through its 9 O, Sr shares faces with 2 Sr and 1 Sn, edges with 5 Sr and 3 B, and corners with 4 Sr, 2 Ca and 3 B. Through its 6 O, Ca shares corners with 12 Sr and 6 B. Through its 6 O, Sn shares faces with 6 Sr, and corners with 6 B. Through its 3 O, B shares edges with 3 Sr, and corners with 3 Sr, 1 Ca and 1 Sn.", "The formation energy is relative to fcc Sr (ferromagnetic in r²SCAN, unlike the real metal; the moments lower that metal by about 8 meV per Sr atom), fcc Ca, grey Sn, α-rhombohedral B and O₂ molecules.", "No moments survive from a start with parallel spins.", "The band gap is indirect, from a point near k = (0.44, 0.22, 0.33) to Γ. The least direct gap lies at Γ. Here k is in the reciprocal axes of the conventional cell."]}, "run_times": {"relaxation_and_ground_state": ["The learned potential PET-MAD, first guess at the structure, which DFT may not use (32 atoms): 12 s on 4 vCPUs (Intel Xeon).", "r²SCAN single point, 3 runs (32 atoms): from 10 s (3×3×3 k-mesh) to 36 s (3×3×3 k-mesh, spin-polarised) on 4 vCPUs, summing to 58 s.", "r²SCAN relaxation (32 atoms, 3×3×3 k-mesh, 5 steps): 6 s on 16 vCPUs (AMD EPYC).", "r²SCAN single point with band energies (32 atoms, 3×3×3 k-mesh, bands at 51 k-points): 12 s on 16 vCPUs (AMD EPYC).", "r²SCAN single point with band energies (32 atoms, 3×3×3 k-mesh, bands at 32 k-points): 38 s on 4 vCPUs (Intel Xeon Platinum 8488C).", "r²SCAN+SOC single point with band energies (32 atoms, 3×3×3 k-mesh, bands at 11 k-points): 4 s on one H100 GPU.", "Together these used 12 vCPU-minutes and 4 s of an H100."]}}